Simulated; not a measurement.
{"formula": "NaGe2N3", "space_group": "Cmc2_1", "property": "Seebeck coefficient against doping and temperature", "of": {"carriers": "holes"}, "method": {"name": "Boltzmann equation at a constant relaxation time, on r²SCAN's bands with spin–orbit coupling", "program": "The DFT code and BoltzTraP2 26.3.1", "known_error": "In our only tests with gaps over 1 eV in r²SCAN, on three oxides and TiCoSb, whose gaps reach 2.2 eV, it fell short of all 14 measured coefficients, typically by a third."}, "notes": ["BoltzTraP2 interpolated the bands from 288 k-points that symmetry leaves distinct, and misses further points near the edges by about 2 meV.", "Each mass is that of one parabolic band with as many holes and the same conductivity or Seebeck coefficient.", "The values without an axis are for grains of all orientations side by side.", "While one sign of carrier conducts, the coefficient depends on how the relaxation time changes with energy, and not on its length. The second set of values has scattering in proportion to the density of states, which in doped crystals missed measurements by more, nearly always falling short, and sometimes had the wrong sign.", "Doping only moves the Fermi level in the static crystal's bands, which is crude at 10²¹ per cm³. Phonon drag and polarons are left out, and whether the crystal can be so doped or so heated isn't calculated.", "The remaining notes are on the crystal's structure and ground state.", "The gap in r²SCAN is typically 20 to 30% too narrow, by our tests."], "caution": "Some of these results are doubtful; see the notes after them.", "structure": {"cell": {"a": 9.873, "b": 5.778, "c": 5.124}, "sites": [["Na", "4a", 0, 0.1623, 0], ["Ge", "8b", 0.1681, 0.3434, 0.4676], ["N", "4a", 0, 0.243, 0.5371], ["N", "8b", 0.2091, 0.3679, 0.1125]], "relaxed_in": "r²SCAN", "starting_structure": "a calculated one from the Materials Project"}, "values": {"net_doping_per_cm3": [1e+18, 1e+19, 1e+20, 1e+21], "seebeck_coefficient_microvolt_per_K": {"300 K": [742, 544, 346, 158], "600 K": [813, 614, 416, 220], "900 K": [849, 650, 452, 254]}, "seebeck_coefficient_with_scattering_by_density_of_states_microvolt_per_K": {"300 K": [694, 496, 301, 120], "600 K": [773, 574, 376, 182], "900 K": [818, 619, 421, 225]}, "seebeck_coefficient_by_axis_microvolt_per_K": {"a": {"300 K": [727, 529, 332, 147], "600 K": [806, 608, 410, 216], "900 K": [849, 651, 453, 257]}, "b": {"300 K": [776, 578, 380, 190], "600 K": [840, 642, 444, 245], "900 K": [867, 669, 470, 271]}, "c": {"300 K": [747, 548, 351, 157], "600 K": [809, 610, 412, 215], "900 K": [840, 642, 443, 245]}}, "conductivity_over_relaxation_time_1e18_per_ohm_m_s": {"300 K": [0.012, 0.12, 1.2, 11], "600 K": [0.0096, 0.096, 0.95, 9.0], "900 K": [0.0075, 0.075, 0.74, 7.1]}, "conductivity_over_relaxation_time_by_axis_1e18_per_ohm_m_s": {"a": {"300 K": [0.017, 0.17, 1.6, 14], "600 K": [0.012, 0.12, 1.2, 11], "900 K": [0.009, 0.09, 0.89, 8.5]}, "b": {"300 K": [0.0047, 0.047, 0.47, 5.0], "600 K": [0.0047, 0.047, 0.47, 4.7], "900 K": [0.0041, 0.041, 0.41, 4.0]}, "c": {"300 K": [0.016, 0.16, 1.6, 15], "600 K": [0.012, 0.12, 1.2, 12], "900 K": [0.0093, 0.093, 0.92, 8.8]}}, "fermi_level_below_the_valence_band_top_eV": {"300 K": [-0.16, -0.1, -0.04, 0.03], "600 K": [-0.38, -0.26, -0.14, -0.01], "900 K": [-0.62, -0.44, -0.26, -0.08]}, "conductivity_mass_in_electron_masses": {"300 K": [2.3, 2.3, 2.3, 2.5], "600 K": [2.9, 2.9, 3.0, 3.1], "900 K": [3.8, 3.8, 3.8, 4.0]}, "seebeck_mass_in_electron_masses": {"300 K": [6.8, 6.8, 6.8, 6.6], "600 K": [5.9, 5.9, 5.9, 5.7], "900 K": [5.2, 5.2, 5.2, 5.1]}, "highest_power_factor_over_relaxation_time_1e10_W_per_m_K2_s": {"300 K": 29, "600 K": 44, "900 K": 46}, "doping_at_that_power_factor_per_cm3": {"300 K": 9e+20, "600 K": 1e+21, "900 K": 1e+21}, "seebeck_coefficient_at_that_power_factor_microvolt_per_K": {"300 K": 163, "600 K": 220, "900 K": 254}, "gap_of_these_bands_eV": 3.07}, "ground_state": {"method": "r²SCAN", "program": "dft", "energy_above_hull_meV_per_atom": 0, "magnetic_order": "none"}, "notes_on_the_results": {"notes": ["The bands have a gap of 3.07 eV, against a gap of 3.08 eV without spin–orbit coupling.", "Within 0.3 eV of their top, the valence bands have maxima at a point near k = (0.31, 0, 0.44) (2 valleys), at a point near k = (0.33, 0, 0.5) (2 valleys, 0.02 eV lower), at the zone-boundary point k = (1, 0, 0) (one valley, 0.15 eV lower), at a point near k = (0.5, 0.5, 0.31) (4 valleys, 0.22 eV lower) and further off at other points. Here k is in the reciprocal axes of the conventional cell. Valleys with a barrier of under 15 meV between them count as one.", "The highest power factor is sought among the dopings of 10¹⁷ to 10²¹ per cm³ that give the coefficient the carriers' own sign, and leave the Fermi level within 0.5 eV of the gap. At 600 and 900 K it is still rising at one of those limits."]}, "run_times": {"this_property": ["r²SCAN+SOC single point with band energies, 3 runs (12 atoms, 72 k-points): from 17 s (bands at 58 k-points) to 28 s (bands at 168 k-points) on 16 vCPUs (AMD EPYC), summing to 67 s.", "BoltzTraP2, band interpolation and Boltzmann transport (12 atoms, 16 bands, 288 irreducible k-points): 8 s on 4 vCPUs (Intel Xeon).", "BoltzTraP2, band interpolation and search for valleys (12 atoms, 16 bands, 288 irreducible k-points): 5 s on 4 vCPUs (Intel Xeon).", "Together these used 19 vCPU-minutes."]}}